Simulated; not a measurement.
{"pair": "O–Hf", "atomic_numbers": [8, 72], "series": ["Short-range repulsion between O and another atom", "Short-range repulsion between Hf and another atom"], "about": "The energy of two neutral atoms as they're pushed together, over that of the separate atoms in the same method. It sets how an ion scatters and slows in plasma etching, sputtering and implantation. Each value is that of the lowest electronic state found with the nuclei at rest. A real collision can be too fast to stay in that state, and can eject electrons, and in a solid the neighbours change the last few eV.", "method": "All-electron calculations in PySCF, spin-unrestricted, with scalar relativity (spin-free X2C), Gaussian nuclei, density fitting and no spin–orbit coupling. The basis is Dyall's uncontracted all-electron triple-zeta one, to which we added even-tempered diffuse functions, and d and f functions in its gaps. It has no counterpoise correction. Of the functionals, r²SCAN is the main one, and only ωB97M-V has a term for dispersion.", "search": "At each distance r²SCAN searched the spins and the numbers of filled σ, π, δ and φ orbitals, in the like double-zeta basis, with real orbitals and the symmetry C2v. It moved one electron at a time, tried the neighbouring distances' configurations and orbitals, and tried opposite spins on the two atoms. The other methods ranked up to twelve of its configurations within 2 eV of its lowest, in that basis. Its own lowest few and each of theirs were then run in the triple-zeta basis, where each method gives its lowest. They all start from r²SCAN's orbitals, so they can miss a state that it puts higher or lacks, as where Hartree–Fock would part the two spins further, or slide into another of the same symmetry. No solution's stability was tested, so one may be a saddle point, and too high. For each free atom, up to eight within 2 eV were run in every method. A d-block atom was also run from every high-spin filling of its s and d orbitals, and of their hybrids. Under about 100 eV, Hartree–Fock then made a like search of its own for the pair, and gives the lower of its two results. MP2 and CCSD(T) weren't run on that search's states.", "correlated_methods": "CCSD(T) is unrestricted MP2 in the triple-zeta basis, plus the difference between CCSD(T) and MP2 in the double-zeta one, without its highest empty orbitals. For the pair it's the lowest over the configurations that are lowest in r²SCAN, ωB97M-V or MP2. A run with an amplitude over 0.6 has broken down, and isn't counted, for the pair or for an atom. CCSD(T) also needs the same Hartree–Fock determinant in both bases. So under 100 eV it isn't given where a jump in the difference between their MP2 correlation energies suggests otherwise, as at about 0.2% of points. MP2 and CCSD(T) correlate the outer 32 of the 80 electrons, and are given only at distances where a gap still lies between those and the rest. In MP2 tests of four heavy pairs that freeze shallow shells, that raised the repulsion by up to 4% at 20 to 110 eV, and by up to 16% at a few eV.", "formulas": "ZBL, Kr–C and Molière aren't calculations of this pair. They're the general screened Coulomb formulas that simulators of sputtering and implantation use, with the last two on Firsov's screening length, as in SDTrimSP's manual (Mutzke et al., report IPP 2019-02).", "numerical_checks": "A sample of 89 pairs was searched again, about twice as widely. Atoms with open d shells are the hardest to search, and there is one such atom in 39 of those pairs, and two in 14. Of the sample's 1845 distances, the second search was over 0.05 eV lower at 5 (at worst by 0.08 eV, for Mg–La at 2.2 Å, or 4% of its energy of 2.11 eV), and the first at 4 (at worst by 0.12 eV, for Br–Zr at 2 Å, or 7.1% of its energy of -1.67 eV). At 24 test geometries of 12 pairs, a much finer grid, exact integrals on the same density, and dropping fewer nearly dependent functions each moved r²SCAN's repulsion by at most 0.004 eV, and at most 0.7%.", "lab_check": "This sort of pair hasn't been checked against measurements, which we have only for pairs of noble gases. Pairs of noble gases missed our check against 26 curves of 14 pairs, which were fitted to the scattering of fast beams between 1954 and 1974, and mostly come from one review (Leonas, Sov. Phys. Usp. 15, 266 (1973)). At the middles of those curves, from 0.4 to 78 eV, r²SCAN's closest approach is off by a mean 5.4% (the mark was 5%, the signed mean is +3.7% and the worst 13%), CCSD(T)'s by 5.4% and the ZBL formula's by 9.7%. In its changes between pairs, of a mean 0.61 Å, r²SCAN is off by 21% (the mark was a third), with the right sign in 219 of the 222 over 0.1 Å.", "doubts": ["All the methods lack spin–orbit coupling, which is strong in Hf. In rough tests of six pairs with W, Pt, Pb or Bi (smeared r²SCAN without spin, in the double-zeta basis), it raised the repulsion by 8 to 48% at 2 to 5 eV, and moved it by up to 5% near 35 eV, and by at most 0.6% over 200 eV. So the last few eV are probably too low, and the free atom's spin needn't be the real one's."], "free_atoms_in_r²SCAN": {"O": {"spin": 2, "highest_filled_level_eV": -7.9}, "Hf": {"spin": 2, "highest_filled_level_eV": -3.78}}, "energies_eV": [{"distance_Å": 0.2, "r²SCAN": 9077.0, "LDA": 9069.7, "PBE0": 9075.2, "ωB97M-V": 9077.1, "Hartree–Fock": 9071.3, "MP2": 9071.8, "CCSD(T)": 9072.1, "ZBL": 10156.9, "Kr–C": 9572.0, "Molière": 9337.6}, {"distance_Å": 0.25, "r²SCAN": 5535.7, "LDA": 5528.8, "PBE0": 5534.8, "ωB97M-V": 5536.9, "Hartree–Fock": 5532.7, "MP2": 5532.3, "CCSD(T)": 5532.8, "ZBL": 6250.6, "Kr–C": 5899.8, "Molière": 5906.2}, {"distance_Å": 0.3, "r²SCAN": 3591.7, "LDA": 3585.1, "PBE0": 3591.5, "ωB97M-V": 3593.9, "Hartree–Fock": 3592.5, "MP2": 3590.2, "CCSD(T)": 3591.4, "ZBL": 4072.4, "Kr–C": 3849.6, "Molière": 3991.5}, {"distance_Å": 0.35, "r²SCAN": 2399.1, "LDA": 2393.1, "PBE0": 2399.0, "ωB97M-V": 2401.0, "Hartree–Fock": 2401.5, "MP2": 2396.2, "CCSD(T)": 2398.5, "ZBL": 2767.9, "Kr–C": 2615.8, "Molière": 2822.9}, {"distance_Å": 0.4, "r²SCAN": 1646.6, "LDA": 1641.3, "PBE0": 1646.7, "ωB97M-V": 1648.2, "Hartree–Fock": 1648.4, "MP2": 1642.9, "CCSD(T)": 1645.4, "ZBL": 1944.7, "Kr–C": 1833.3, "Molière": 2061.3}, {"distance_Å": 0.45, "r²SCAN": 1163.5, "LDA": 1159.1, "PBE0": 1163.7, "ωB97M-V": 1165.4, "Hartree–Fock": 1165.6, "MP2": 1160.4, "CCSD(T)": 1162.5, "ZBL": 1403.2, "Kr–C": 1317.3, "Molière": 1540.3}, {"distance_Å": 0.5, "r²SCAN": 842.9, "LDA": 838.7, "PBE0": 843.1, "ωB97M-V": 844.6, "Hartree–Fock": 845.5, "MP2": 840.0, "CCSD(T)": 842.0, "ZBL": 1034.8, "Kr–C": 966.2, "Molière": 1170.8}, {"distance_Å": 0.6, "r²SCAN": 459.2, "LDA": 455.4, "PBE0": 459.4, "ωB97M-V": 460.5, "Hartree–Fock": 462.5, "MP2": 456.8, "CCSD(T)": 458.6, "ZBL": 592.6, "Kr–C": 546.3, "Molière": 701.2}, {"distance_Å": 0.7, "r²SCAN": 253.5, "LDA": 250.3, "PBE0": 253.8, "ωB97M-V": 254.7, "Hartree–Fock": 257.3, "MP2": 251.6, "CCSD(T)": 253.3, "ZBL": 357.5, "Kr–C": 325.4, "Molière": 434.0}, {"distance_Å": 0.8, "r²SCAN": 141.1, "LDA": 138.5, "PBE0": 141.5, "ωB97M-V": 142.3, "Hartree–Fock": 144.9, "MP2": 139.3, "CCSD(T)": 141.3, "ZBL": 224.2, "Kr–C": 201.5, "Molière": 274.7}, {"distance_Å": 0.9, "r²SCAN": 78.76, "LDA": 76.43, "PBE0": 79.03, "ωB97M-V": 79.61, "Hartree–Fock": 82.19, "MP2": 77.29, "CCSD(T)": 78.87, "ZBL": 144.8, "Kr–C": 128.5, "Molière": 176.7}, {"distance_Å": 1.0, "r²SCAN": 43.32, "LDA": 41.28, "PBE0": 43.61, "ωB97M-V": 44.06, "Hartree–Fock": 46.7, "MP2": 42.35, "CCSD(T)": 43.62, "ZBL": 95.89, "Kr–C": 83.79, "Molière": 115.2}, {"distance_Å": 1.1, "r²SCAN": 22.2, "LDA": 20.03, "PBE0": 22.36, "ωB97M-V": 22.53, "Hartree–Fock": 25.68, "MP2": 21.2, "CCSD(T)": 22.27, "ZBL": 64.8, "Kr–C": 55.58, "Molière": 75.82}, {"distance_Å": 1.2, "r²SCAN": 9.138, "LDA": 6.946, "PBE0": 9.222, "ωB97M-V": 9.346, "Hartree–Fock": 12.69, "MP2": 8.152, "CCSD(T)": 9.187, "ZBL": 44.59, "Kr–C": 37.37, "Molière": 50.33}, {"distance_Å": 1.3, "r²SCAN": 1.028, "LDA": -1.131, "PBE0": 1.094, "ωB97M-V": 1.178, "Hartree–Fock": 4.667, "MP2": 0.072, "CCSD(T)": 1.065, "ZBL": 31.18, "Kr–C": 25.38, "Molière": 33.65}, {"distance_Å": 1.4, "r²SCAN": -3.886, "LDA": -5.99, "PBE0": -3.816, "ωB97M-V": -3.774, "Hartree–Fock": -0.209, "MP2": -4.822, "CCSD(T)": -3.882, "ZBL": 22.14, "Kr–C": 17.39, "Molière": 22.63}, {"distance_Å": 1.5, "r²SCAN": -6.676, "LDA": -8.714, "PBE0": -6.587, "ωB97M-V": -6.585, "Hartree–Fock": -2.983, "MP2": -7.591, "CCSD(T)": -6.718, "ZBL": 15.93, "Kr–C": 11.99, "Molière": 15.29}], "closest_approach": {"about": "The turning point of a head-on collision with that energy in the centre-of-mass frame, by interpolating each method's energies.", "values": [{"energy_eV": 1, "distance_Å": {"r²SCAN": 1.3, "LDA": 1.268, "PBE0": 1.302, "ωB97M-V": 1.303, "Hartree–Fock": 1.37, "MP2": 1.286, "CCSD(T)": 1.301, "ZBL": 2.508, "Kr–C": 2.2, "Molière": 2.223}, "formulas'_errors_in_%_of_r²SCAN's_distance": {"ZBL": 92.9, "Kr–C": 69.2, "Molière": 71.0}, "of_the_methods_but_Hartree–Fock": {"spread_in_%_of_r²SCAN's_distance": 2.7, "against_ZBL": "all stop the atoms closer together"}}, {"energy_eV": 3, "distance_Å": {"r²SCAN": 1.271, "LDA": 1.243, "PBE0": 1.272, "ωB97M-V": 1.273, "Hartree–Fock": 1.329, "MP2": 1.258, "CCSD(T)": 1.271, "ZBL": 2.073, "Kr–C": 1.885, "Molière": 1.927}, "formulas'_errors_in_%_of_r²SCAN's_distance": {"ZBL": 63.1, "Kr–C": 48.3, "Molière": 51.7}, "of_the_methods_but_Hartree–Fock": {"spread_in_%_of_r²SCAN's_distance": 2.4, "against_ZBL": "all stop the atoms closer together"}}, {"energy_eV": 10, "distance_Å": {"r²SCAN": 1.192, "LDA": 1.172, "PBE0": 1.193, "ωB97M-V": 1.194, "Hartree–Fock": 1.228, "MP2": 1.183, "CCSD(T)": 1.192, "ZBL": 1.649, "Kr–C": 1.549, "Molière": 1.61}, "formulas'_errors_in_%_of_r²SCAN's_distance": {"ZBL": 38.3, "Kr–C": 30.0, "Molière": 35.1}, "of_the_methods_but_Hartree–Fock": {"spread_in_%_of_r²SCAN's_distance": 1.8, "against_ZBL": "all stop the atoms closer together"}}, {"energy_eV": 30, "distance_Å": {"r²SCAN": 1.057, "LDA": 1.047, "PBE0": 1.058, "ωB97M-V": 1.059, "Hartree–Fock": 1.075, "MP2": 1.052, "CCSD(T)": 1.058, "ZBL": 1.311, "Kr–C": 1.257, "Molière": 1.329}, "formulas'_errors_in_%_of_r²SCAN's_distance": {"ZBL": 24.0, "Kr–C": 18.9, "Molière": 25.7}, "of_the_methods_but_Hartree–Fock": {"spread_in_%_of_r²SCAN's_distance": 1.2, "against_ZBL": "all stop the atoms closer together"}}, {"energy_eV": 100, "distance_Å": {"r²SCAN": 0.859, "LDA": 0.855, "PBE0": 0.86, "ωB97M-V": 0.861, "Hartree–Fock": 0.865, "MP2": 0.856, "CCSD(T)": 0.859, "ZBL": 0.99, "Kr–C": 0.958, "Molière": 1.034}, "formulas'_errors_in_%_of_r²SCAN's_distance": {"ZBL": 15.2, "Kr–C": 11.5, "Molière": 20.3}, "of_the_methods_but_Hartree–Fock": {"spread_in_%_of_r²SCAN's_distance": 0.7, "against_ZBL": "all stop the atoms closer together"}}, {"energy_eV": 300, "distance_Å": {"r²SCAN": 0.671, "LDA": 0.67, "PBE0": 0.672, "ωB97M-V": 0.672, "Hartree–Fock": 0.674, "MP2": 0.67, "CCSD(T)": 0.671, "ZBL": 0.737, "Kr–C": 0.716, "Molière": 0.78}, "formulas'_errors_in_%_of_r²SCAN's_distance": {"ZBL": 9.7, "Kr–C": 6.7, "Molière": 16.2}, "of_the_methods_but_Hartree–Fock": {"spread_in_%_of_r²SCAN's_distance": 0.4, "against_ZBL": "all stop the atoms closer together"}}, {"energy_eV": 1000, "distance_Å": {"r²SCAN": 0.4732, "LDA": 0.4725, "PBE0": 0.4732, "ωB97M-V": 0.4735, "Hartree–Fock": 0.4735, "MP2": 0.4727, "CCSD(T)": 0.473, "ZBL": 0.506, "Kr–C": 0.4943, "Molière": 0.53}, "formulas'_errors_in_%_of_r²SCAN's_distance": {"ZBL": 6.9, "Kr–C": 4.5, "Molière": 12.0}, "of_the_methods_but_Hartree–Fock": {"spread_in_%_of_r²SCAN's_distance": 0.2, "against_ZBL": "all stop the atoms closer together"}}, {"energy_eV": 3000, "distance_Å": {"r²SCAN": 0.3219, "LDA": 0.3216, "PBE0": 0.3219, "ωB97M-V": 0.322, "Hartree–Fock": 0.322, "MP2": 0.3218, "CCSD(T)": 0.3219, "ZBL": 0.3392, "Kr–C": 0.3317, "Molière": 0.3408}, "formulas'_errors_in_%_of_r²SCAN's_distance": {"ZBL": 5.4, "Kr–C": 3.1, "Molière": 5.9}, "of_the_methods_but_Hartree–Fock": {"spread_in_%_of_r²SCAN's_distance": 0.1, "against_ZBL": "all stop the atoms closer together"}}]}, "momentum_transfer_cross_section": {"about": "The classical scattering integral of 1 − cos θ over the impact area, at that energy in the centre-of-mass frame, by our own quadrature. A calculated curve counts only where it's positive, so the pair's attraction is left out. The nuclear stopping is the energy that the moving atom loses to one at rest, integrated over the impact area, and so is that area times half its loss in a head-on collision. It's for the elements' mean masses, and leaves out electronic stopping.", "values": [{"energy_eV": 100, "area_Å²": {"r²SCAN": 2.69, "LDA": 2.66, "PBE0": 2.7, "ωB97M-V": 2.71, "Hartree–Fock": 2.74, "MP2": 2.68, "CCSD(T)": 2.7, "ZBL": 3.66, "Kr–C": 3.42, "Molière": 3.93}, "formulas'_errors_in_%_of_r²SCAN's_area": {"ZBL": 36.0, "Kr–C": 27.1, "Molière": 46.0}, "nuclear_stopping": {"O on Hf": {"energy_in_the_laboratory_eV": 109, "eV_Å²": {"r²SCAN": 44.3, "ZBL": 60.3}}, "Hf on O": {"energy_in_the_laboratory_eV": 1216, "eV_Å²": {"r²SCAN": 495.0, "ZBL": 672.0}}}}, {"energy_eV": 300, "area_Å²": {"r²SCAN": 1.7, "LDA": 1.69, "PBE0": 1.7, "ωB97M-V": 1.71, "Hartree–Fock": 1.71, "MP2": 1.7, "CCSD(T)": 1.7, "ZBL": 2.1, "Kr–C": 1.98, "Molière": 2.34}, "formulas'_errors_in_%_of_r²SCAN's_area": {"ZBL": 23.3, "Kr–C": 16.4, "Molière": 37.6}, "nuclear_stopping": {"O on Hf": {"energy_in_the_laboratory_eV": 327, "eV_Å²": {"r²SCAN": 84.0, "ZBL": 104.0}}, "Hf on O": {"energy_in_the_laboratory_eV": 3647, "eV_Å²": {"r²SCAN": 937.0, "ZBL": 1160.0}}}}, {"energy_eV": 1000, "area_Å²": {"r²SCAN": 0.9, "LDA": 0.897, "PBE0": 0.9, "ωB97M-V": 0.901, "Hartree–Fock": 0.902, "MP2": 0.898, "CCSD(T)": 0.899, "ZBL": 1.04, "Kr–C": 0.986, "Molière": 1.16}, "formulas'_errors_in_%_of_r²SCAN's_area": {"ZBL": 15.1, "Kr–C": 9.6, "Molière": 28.7}, "nuclear_stopping": {"O on Hf": {"energy_in_the_laboratory_eV": 1090, "eV_Å²": {"r²SCAN": 148.0, "ZBL": 170.0}}, "Hf on O": {"energy_in_the_laboratory_eV": 12156, "eV_Å²": {"r²SCAN": 1650.0, "ZBL": 1900.0}}}}, {"energy_eV": 3000, "area_Å²": {"r²SCAN": 0.438, "LDA": 0.437, "PBE0": 0.438, "ωB97M-V": 0.438, "Hartree–Fock": 0.438, "MP2": 0.438, "CCSD(T)": 0.438, "ZBL": 0.491, "Kr–C": 0.47, "Molière": 0.52}, "formulas'_errors_in_%_of_r²SCAN's_area": {"ZBL": 12.0, "Kr–C": 7.2, "Molière": 18.6}, "nuclear_stopping": {"O on Hf": {"energy_in_the_laboratory_eV": 3269, "eV_Å²": {"r²SCAN": 216.0, "ZBL": 242.0}}, "Hf on O": {"energy_in_the_laboratory_eV": 36469, "eV_Å²": {"r²SCAN": 2410.0, "ZBL": 2700.0}}}}]}, "electronic_states": {"about": "In r²SCAN. The screening is the energy as a share of the bare nuclei's repulsion. The spin is the excess of electrons with one spin over those with the other, or 2S. Where S² is well over S(S + 1), the determinant mixes several spin states, and its spin needn't be the true ground state's. Other methods' spins are given where their lowest configuration's differs. A dipole is positive if the second atom's end is. The next configuration's energy is over the lowest's, and is given only where one that was run lies within 1 eV. It has to differ in its numbers of σ, π, δ or φ electrons, or of doubly filled orbitals.", "values": [{"distance_Å": 0.2, "screening": 0.219, "electrons": "28 σ, 32 π, 16 δ, 4 φ", "spin": 0, "S²": 0.0, "highest_filled_level_eV": -6.07, "dipole_D": 1.28, "starts_tried": 4}, {"distance_Å": 0.25, "screening": 0.167, "electrons": "28 σ, 32 π, 16 δ, 4 φ", "spin": 0, "S²": 0.0, "highest_filled_level_eV": -5.94, "dipole_D": 1.35, "starts_tried": 5}, {"distance_Å": 0.3, "screening": 0.13, "electrons": "28 σ, 32 π, 16 δ, 4 φ", "spin": 0, "S²": 0.0, "highest_filled_level_eV": -4.74, "dipole_D": 0.99, "starts_tried": 8}, {"distance_Å": 0.35, "screening": 0.101, "electrons": "28 σ, 32 π, 16 δ, 4 φ", "spin": 0, "S²": 0.0, "highest_filled_level_eV": -3.26, "dipole_D": -0.31, "starts_tried": 14}, {"distance_Å": 0.4, "screening": 0.0794, "electrons": "29 σ, 32 π, 15 δ, 4 φ", "spin": 2, "S²": 2.0, "highest_filled_level_eV": -3.87, "dipole_D": -1.07, "spin_in_other_methods": {"LDA": 0, "PBE0": 0, "ωB97M-V": 0, "MP2": 0, "CCSD(T)": 0}, "next_configuration_eV": 0.11, "starts_tried": 17}, {"distance_Å": 0.45, "screening": 0.0631, "electrons": "29 σ, 32 π, 15 δ, 4 φ", "spin": 2, "S²": 2.0, "highest_filled_level_eV": -3.83, "dipole_D": -0.67, "starts_tried": 16}, {"distance_Å": 0.5, "screening": 0.0508, "electrons": "29 σ, 32 π, 15 δ, 4 φ", "spin": 2, "S²": 2.0, "highest_filled_level_eV": -3.23, "dipole_D": -0.52, "next_configuration_eV": 0.31, "starts_tried": 19}, {"distance_Å": 0.6, "screening": 0.0332, "electrons": "30 σ, 32 π, 14 δ, 4 φ", "spin": 0, "S²": 1.01, "highest_filled_level_eV": -4.28, "dipole_D": 0.22, "spin_in_other_methods": {"LDA": 2, "PBE0": 2, "ωB97M-V": 2, "Hartree–Fock": 2, "MP2": 2, "CCSD(T)": 2}, "next_configuration_eV": 0.64, "starts_tried": 20}, {"distance_Å": 0.7, "screening": 0.0214, "electrons": "30 σ, 32 π, 14 δ, 4 φ", "spin": 0, "S²": 1.01, "highest_filled_level_eV": -3.53, "dipole_D": 0.56, "spin_in_other_methods": {"LDA": 2, "PBE0": 2, "ωB97M-V": 2, "Hartree–Fock": 2, "MP2": 2, "CCSD(T)": 2}, "next_configuration_eV": 0.8, "starts_tried": 18}, {"distance_Å": 0.8, "screening": 0.0136, "electrons": "30 σ, 32 π, 14 δ, 4 φ", "spin": 0, "S²": 1.01, "highest_filled_level_eV": -2.47, "dipole_D": 0.66, "spin_in_other_methods": {"LDA": 2, "PBE0": 2, "ωB97M-V": 2, "Hartree–Fock": 2, "MP2": 2, "CCSD(T)": 2}, "next_configuration_eV": 0.38, "starts_tried": 19}, {"distance_Å": 0.9, "screening": 0.00855, "electrons": "31 σ, 32 π, 13 δ, 4 φ", "spin": 2, "S²": 2.0, "highest_filled_level_eV": -3.22, "dipole_D": -3.69, "next_configuration_eV": 0.6, "starts_tried": 20}, {"distance_Å": 1.0, "screening": 0.00522, "electrons": "31 σ, 32 π, 13 δ, 4 φ", "spin": 2, "S²": 2.0, "highest_filled_level_eV": -3.03, "dipole_D": -2.87, "spin_in_other_methods": {"LDA": 0, "ωB97M-V": 0, "CCSD(T)": 0}, "next_configuration_eV": 0.14, "starts_tried": 22}, {"distance_Å": 1.1, "screening": 0.00294, "electrons": "32 σ, 32 π, 12 δ, 4 φ", "spin": 0, "S²": 0.59, "highest_filled_level_eV": -3.82, "dipole_D": -2.68, "next_configuration_eV": 0.28, "starts_tried": 15}, {"distance_Å": 1.2, "screening": 0.00132, "electrons": "32 σ, 32 π, 12 δ, 4 φ", "spin": 0, "S²": 0.41, "highest_filled_level_eV": -4.14, "dipole_D": -1.42, "next_configuration_eV": 0.57, "starts_tried": 26}, {"distance_Å": 1.3, "screening": 0.000161, "electrons": "32 σ, 32 π, 12 δ, 4 φ", "spin": 0, "S²": 0.33, "highest_filled_level_eV": -4.39, "dipole_D": -0.21, "next_configuration_eV": 0.72, "starts_tried": 25}, {"distance_Å": 1.4, "screening": -0.000656, "electrons": "32 σ, 32 π, 12 δ, 4 φ", "spin": 0, "S²": 0.31, "highest_filled_level_eV": -4.61, "dipole_D": 0.87, "next_configuration_eV": 0.77, "starts_tried": 25}, {"distance_Å": 1.5, "screening": -0.00121, "electrons": "32 σ, 32 π, 12 δ, 4 φ", "spin": 0, "S²": 0.34, "highest_filled_level_eV": -4.82, "dipole_D": 1.84, "next_configuration_eV": 0.76, "starts_tried": 25}]}, "convergence_with_the_basis": [{"distance_Å": 0.3, "r²SCAN_eV": {"double_zeta": 3622.5, "triple_zeta": 3591.7, "quadruple_zeta": 3587.9}, "triple_over_quadruple_in_%": 0.1}, {"distance_Å": 0.7, "r²SCAN_eV": {"double_zeta": 259.6, "triple_zeta": 253.5, "quadruple_zeta": 252.8}, "triple_over_quadruple_in_%": 0.3}, {"distance_Å": 1.1, "r²SCAN_eV": {"double_zeta": 22.82, "triple_zeta": 22.2, "quadruple_zeta": 22.06}, "triple_over_quadruple_in_%": 0.7}, {"distance_Å": 1.3, "r²SCAN_eV": {"double_zeta": 1.164, "triple_zeta": 1.028, "quadruple_zeta": 0.982}, "triple_over_quadruple_in_%": 4.8}], "against_VASP": {"about": "How close VASP's PAW files can come. These are other runs than those above: r²SCAN without spin and with Fermi smearing of 0.3 eV, for the pair and its atoms, so that both codes treat spin and occupations alike. The values are free energies. VASP had its PBE-made files, a cubic box of 11 Å and the stated cutoff. Its error is against PySCF with all electrons, and includes those of its frozen cores, its overlapping spheres, its cutoff and its box, and that of PySCF's basis. The box's reached 3.5% in tests with Cs, at 3 eV. VASP's error is given as a percentage only where the all-electron repulsion is over 3 eV. A null is a run that didn't converge or finish, as VASP's may not where its spheres overlap far.", "values": [{"distance_Å": 0.8, "all_electrons_eV": 139.2, "VASP_eV": {"O and Hf at 400 eV": 71.69, "O and Hf_pv at 400 eV": 145.4, "O_h_GW and Hf_sv_GW at 900 eV": 143.3}, "error_in_%": {"O and Hf at 400 eV": -48.5, "O and Hf_pv at 400 eV": 4.5, "O_h_GW and Hf_sv_GW at 900 eV": 3.0}}, {"distance_Å": 0.9, "all_electrons_eV": 76.77, "VASP_eV": {"O and Hf at 400 eV": 44.0, "O and Hf_pv at 400 eV": 87.53, "O_h_GW and Hf_sv_GW at 900 eV": 83.41}, "error_in_%": {"O and Hf at 400 eV": -42.7, "O and Hf_pv at 400 eV": 14.0, "O_h_GW and Hf_sv_GW at 900 eV": 8.6}}, {"distance_Å": 1.0, "all_electrons_eV": 41.27, "VASP_eV": {"O and Hf at 400 eV": 24.92, "O and Hf_pv at 400 eV": 50.43, "O_h_GW and Hf_sv_GW at 900 eV": 46.72}, "error_in_%": {"O and Hf at 400 eV": -39.6, "O and Hf_pv at 400 eV": 22.2, "O_h_GW and Hf_sv_GW at 900 eV": 13.2}}, {"distance_Å": 1.1, "all_electrons_eV": 20.14, "VASP_eV": {"O and Hf at 400 eV": 11.66, "O and Hf_pv at 400 eV": 26.35, "O_h_GW and Hf_sv_GW at 900 eV": 23.64}, "error_in_%": {"O and Hf at 400 eV": -42.1, "O and Hf_pv at 400 eV": 30.8, "O_h_GW and Hf_sv_GW at 900 eV": 17.3}}, {"distance_Å": 1.2, "all_electrons_eV": 7.111, "VASP_eV": {"O and Hf at 400 eV": 2.551, "O and Hf_pv at 400 eV": 10.66, "O_h_GW and Hf_sv_GW at 900 eV": 9.062}, "error_in_%": {"O and Hf at 400 eV": -64.1, "O and Hf_pv at 400 eV": 49.9, "O_h_GW and Hf_sv_GW at 900 eV": 27.4}}, {"distance_Å": 1.3, "all_electrons_eV": -0.987, "VASP_eV": {"O and Hf at 400 eV": -3.479, "O and Hf_pv at 400 eV": 0.664, "O_h_GW and Hf_sv_GW at 900 eV": 0.059}}, {"distance_Å": 1.4, "all_electrons_eV": -5.893, "VASP_eV": {"O and Hf at 400 eV": -7.208, "O and Hf_pv at 400 eV": -5.317, "O_h_GW and Hf_sv_GW at 900 eV": -5.338}}, {"distance_Å": 1.5, "all_electrons_eV": -8.673, "VASP_eV": {"O and Hf at 400 eV": -9.291, "O and Hf_pv at 400 eV": -8.559, "O_h_GW and Hf_sv_GW at 900 eV": -8.393}}, {"distance_Å": 1.6, "all_electrons_eV": -10.04, "VASP_eV": {"O and Hf at 400 eV": -10.26, "O and Hf_pv at 400 eV": -10.06, "O_h_GW and Hf_sv_GW at 900 eV": -9.903}}, {"distance_Å": 1.8, "all_electrons_eV": -10.32, "VASP_eV": {"O and Hf at 400 eV": -10.28, "O and Hf_pv at 400 eV": -10.35, "O_h_GW and Hf_sv_GW at 900 eV": -10.28}}, {"distance_Å": 2.0, "all_electrons_eV": -9.123, "VASP_eV": {"O and Hf at 400 eV": -9.018, "O and Hf_pv at 400 eV": -9.114, "O_h_GW and Hf_sv_GW at 900 eV": -9.081}}]}, "run_times": ["a free atom's levels in PySCF, in r²SCAN and then Hartree–Fock, to choose its frozen core, 2 runs (1 atoms): 2 to 20 s each on 16 vCPUs (AMD EPYC).", "all-electron runs of a free atom in PySCF: a search of its configurations in r²SCAN, and then LDA, PBE0, ωB97M-V, Hartree–Fock, MP2 and CCSD(T), 2 runs (1 atoms): 7 to 361 s each on 16 vCPUs (AMD EPYC).", "all-electron runs of the pair at each distance in PySCF: a search of its configurations in r²SCAN, and then LDA, PBE0, ωB97M-V, Hartree–Fock, MP2 and CCSD(T) (2 atoms): 3,249 s on 32 vCPUs (AMD EPYC).", "a search of the pair's configurations, in all-electron Hartree–Fock in PySCF (2 atoms): 1,002 s on 16 vCPUs (AMD EPYC).", "all-electron runs of a free atom in PySCF, from each high-spin filling of its s and d orbitals: r²SCAN, LDA, PBE0, ωB97M-V, Hartree–Fock, MP2 and CCSD(T) (1 atoms): 365 s on 16 vCPUs (Intel Xeon).", "a wider search of the pair's configurations, in all-electron r²SCAN in PySCF (2 atoms): 497 s on 32 vCPUs (AMD EPYC).", "all-electron r²SCAN single points without spin in PySCF, of the pair and its atoms (2 atoms): 169 s on 16 vCPUs (AMD EPYC)."]}